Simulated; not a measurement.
{"material": "amorphous Ti₈₂Al₁₈ oxide", "family": "optical oxide films and glasses", "design": {"base": "Ti", "second": "Al", "second_percent": 18, "third": null, "third_percent": 0, "fourth": null, "fourth_percent": 0}, "nominal_atomic_percent": {"Al": 6.19, "O": 65.64, "Ti": 28.18}, "method": "One cell of this glass, which learned potentials quenched from the melt and DFT then relaxed. One cell's values scatter about the glass's. Springs kept the hot anions from pairing. So fast a quench leaves more disorder than a real glass has, and the composition may really crystallise or unmix. VASP then calculated the cells in r²SCAN+rVV10 at one k-point, without spin. A cell counts as relaxed if no force is over 0.15 eV/Å. A learned potential proposes how the ions follow a strain or a field, and directions in which it slides are pinned. That can leave one cell's modulus a fifth too high. The moduli are Voigt's averages, an upper bound. Neighbours are counted within 1.32 times the cation's usual distance to its three nearest anions, and their means are over the cations. The mean bond length averages each kind of bond's median. The formation energy is from the elements' crystals and molecules, whose runs had their own cutoff and k-meshes, with no correction. The electrons' responses are plain r²SCAN's. The spectrum is of independent electrons on a finer mesh, with the empty bands raised by HSE06's shift. Tauc's line is fitted where α is 30,000 to 200,000 per cm, and no gap is given where it ends well below the cells' lowest transitions. The index is at 633 nm, from ε∞ in a finite field, with that spectrum's dispersion.", "check_against_measurements": {"summary": "Against measurements on dense films and bulk glasses of oxides and oxynitrides, this method's mean error, and its root-mean-square error in a change, were: density 1% low and 5% (45 cases); Young's modulus 18% low and 21% (29 cases); index 1% high and 3% (34 cases); dielectric constant κ 3% low and 37% (76 cases); Tauc gap 13% low and 23% (31 cases, and 1 with no value). Over amorphous materials of all sorts, they were 1% high and 2% for 50 bond lengths, and 1% high and 13% for 53 coordination numbers. No formation energy or thermal conductivity was compared.", "properties": {"density": {"bar": "met", "least_change_taken_as_resolved": "12%"}, "Young's modulus": {"bar": "missed, with an error in a change of 21% (23% among films), against a bar of 11% and 64% for predicting no change", "least_change_taken_as_resolved": "26%"}, "refractive index": {"bar": "missed, with an error in a change of 4.1% among films, against a bar of 3.5% and 19% for predicting no change", "least_change_taken_as_resolved": "7%"}, "dielectric constant κ": {"bar": "missed, with an error in a change of 37% (45% among films), against a bar of 15% and 90% for predicting no change", "least_change_taken_as_resolved": "57%"}, "Tauc gap": {"bar": "missed, with an error in a change of 23%, against a bar of 9% and 39% for predicting no change", "least_change_taken_as_resolved": "26%"}, "mean bond length": {"bar": "missed, with an error in a change of 2.7% among films, against a bar of 2% and 22% for predicting no change", "least_change_taken_as_resolved": "4%"}, "mean coordination number": {"bar": "missed, with an error in a change of 13% (15% among films), against a bar of 10% and 69% for predicting no change", "least_change_taken_as_resolved": "17%"}}}, "atoms_in_the_cell": {"Al": 6, "O": 65, "Ti": 28}, "density_g_per_cm3": 3.86, "youngs_modulus_gpa": 142.202, "mean_coordination": 5.441, "mean_bond_length_angstrom": 1.922, "formation_energy_ev_per_atom": -3.277, "static_dielectric_constant": 25.715, "refractive_index": 2.326, "tauc_gap_ev": 4.158, "bulk_modulus_gpa": 126.664, "shear_modulus_gpa": 54.156, "electronic_dielectric_constant": 5.103, "hse06_gap_between_levels_at_gamma_ev": 4.118, "failures": [], "structure_from_the_learned_potential": {"cubic_cell_side_angstrom": 10.298, "positions_angstrom": {"Al": [[9.844, 5.855, 1.41], [8.734, 8.266, 9.581], [4.854, 1.199, 4.962], [9.185, 3.922, 7.559], [8.317, 1.205, 7.366], [5.121, 3.311, 7.042]], "O": [[5.335, 5.964, 1.599], [4.536, 9.121, 1.946], [8.644, 2.615, 6.136], [0.395, 6.265, 5.873], [7.126, 5.824, 4.583], [3.469, 9.917, 4.756], [5.472, 3.075, 0.817], [10.276, 4.073, 1.635], [9.146, 4.244, 4.251], [9.206, 1.843, 3.177], [5.308, 2.408, 8.604], [4.733, 0.482, 6.661], [5.107, 0.181, 10.284], [6.163, 4.647, 6.666], [1.989, 6.442, 7.93], [3.038, 1.92, 0.617], [4.714, 4.773, 3.899], [6.933, 4.852, 9.643], [0.446, 8.598, 1.705], [10.029, 6.518, 3.082], [5.921, 2.487, 5.681], [2.677, 7.212, 2.022], [0.147, 1.303, 0.93], [3.285, 2.176, 5.149], [6.821, 0.497, 2.125], [3.571, 4.81, 9.687], [3.336, 7.376, 10.031], [1.461, 3.44, 9.763], [1.657, 7.979, 4.369], [0.887, 1.894, 5.482], [5.934, 10.061, 4.617], [4.563, 7.562, 4.147], [0.528, 10.163, 4.343], [7.916, 2.427, 1.01], [8.027, 7.494, 8.14], [1.031, 6.141, 0.312], [2.297, 9.697, 10.06], [2.8, 4.382, 1.946], [6.454, 7.865, 0.061], [4.662, 8.84, 8.011], [9.903, 0.704, 8.006], [2.176, 4.44, 4.793], [7.082, 0.237, 8.178], [3.42, 3.639, 7.348], [8.133, 2.719, 8.472], [8.274, 9.689, 0.319], [8.782, 6.946, 0.463], [9.614, 5.059, 8.93], [8.925, 7.911, 4.87], [1.844, 2.296, 2.994], [8.433, 5.202, 6.524], [6.461, 8.052, 5.975], [1.42, 9.141, 6.998], [4.603, 1.874, 3.21], [6.966, 3.268, 3.46], [0.206, 8.595, 9.342], [2.423, 1.373, 8.344], [3.554, 7.474, 6.355], [8.788, 9.665, 3.109], [2.431, 10.14, 2.518], [8.348, 0.175, 5.719], [8.009, 5.195, 1.878], [5.48, 6.393, 8.148], [0.666, 3.868, 7.291], [6.785, 8.004, 2.834]], "Ti": [[7.481, 9.137, 4.462], [1.69, 7.507, 6.258], [8.687, 3.607, 2.602], [3.189, 8.425, 3.242], [3.144, 2.792, 9.202], [1.493, 8.006, 0.349], [5.371, 0.277, 8.422], [8.785, 0.632, 1.524], [6.836, 3.094, 9.8], [1.093, 10.206, 8.427], [7.266, 3.898, 5.305], [1.982, 3.297, 6.146], [6.088, 2.202, 2.224], [3.543, 5.746, 0.91], [7.017, 6.178, 0.583], [3.31, 3.642, 3.573], [1.043, 5.11, 8.914], [10.271, 8.425, 3.455], [1.253, 2.698, 1.267], [6.275, 9.105, 1.394], [3.89, 7.112, 8.293], [5.696, 6.279, 3.506], [2.112, 0.837, 4.18], [3.455, 0.134, 0.934], [9.289, 6.044, 4.834], [6.983, 6.556, 7.075], [9.584, 1.224, 4.838], [4.764, 8.941, 5.997]]}}, "structure_relaxed_by_dft": {"cubic_cell_side_angstrom": 10.303, "positions_angstrom": {"Al": [[9.816, 5.847, 1.399], [8.737, 8.261, 9.564], [4.881, 1.199, 4.919], [9.215, 3.972, 7.579], [8.377, 1.269, 7.498], [5.164, 3.294, 7.057]], "O": [[5.215, 5.82, 1.522], [4.556, 9.13, 1.955], [8.639, 2.629, 6.195], [0.51, 6.203, 5.799], [7.065, 5.824, 4.605], [3.526, 9.911, 4.748], [5.436, 3.026, 0.774], [10.273, 4.068, 1.658], [9.11, 4.22, 4.268], [9.106, 1.802, 3.244], [5.356, 2.4, 8.604], [4.821, 0.493, 6.623], [5.092, 0.14, 10.265], [6.276, 4.595, 6.769], [1.967, 6.512, 7.94], [3.012, 1.902, 0.629], [4.682, 4.743, 3.852], [6.887, 4.929, 9.738], [0.451, 8.613, 1.7], [10.009, 6.54, 3.067], [5.899, 2.535, 5.626], [2.721, 7.169, 2.062], [0.084, 1.293, 1.011], [3.286, 2.136, 5.14], [6.784, 0.487, 2.06], [3.431, 4.782, 9.647], [3.304, 7.358, 10.029], [1.409, 3.387, 9.777], [1.654, 8.039, 4.352], [0.912, 1.896, 5.523], [6.033, 10.096, 4.573], [4.672, 7.586, 4.137], [0.451, 10.218, 4.285], [7.91, 2.452, 1.045], [8.065, 7.49, 8.105], [1.034, 6.137, 0.347], [2.296, 9.706, 10.08], [2.748, 4.307, 1.931], [6.424, 7.897, 10.182], [4.618, 8.898, 7.99], [9.966, 0.776, 8.097], [2.185, 4.394, 4.796], [7.116, 0.268, 8.226], [3.469, 3.631, 7.347], [8.182, 2.79, 8.541], [8.272, 9.653, 0.346], [8.773, 6.955, 0.45], [9.654, 5.11, 8.938], [8.987, 7.878, 4.951], [1.809, 2.241, 3.019], [8.493, 5.24, 6.506], [6.5, 8.114, 6.027], [1.426, 9.197, 6.979], [4.581, 1.856, 3.181], [6.93, 3.289, 3.438], [0.204, 8.598, 9.321], [2.465, 1.383, 8.331], [3.536, 7.514, 6.323], [8.646, 9.549, 3.152], [2.44, 10.105, 2.537], [8.449, 0.18, 5.872], [8.023, 5.185, 1.886], [5.443, 6.419, 8.066], [0.696, 3.889, 7.308], [6.733, 7.639, 2.376]], "Ti": [[7.615, 9.238, 4.795], [1.685, 7.547, 6.24], [8.655, 3.615, 2.578], [3.227, 8.402, 3.244], [3.144, 2.837, 9.262], [1.445, 8.021, 0.296], [5.391, 0.324, 8.417], [8.737, 0.587, 1.592], [6.85, 3.182, 9.834], [1.162, 10.257, 8.426], [7.269, 3.922, 5.284], [2.036, 3.289, 6.178], [6.077, 2.196, 2.196], [3.452, 5.719, 0.931], [6.953, 6.331, 0.683], [3.303, 3.593, 3.566], [1.083, 5.117, 8.917], [10.243, 8.436, 3.436], [1.218, 2.688, 1.283], [6.275, 9.086, 1.286], [3.875, 7.176, 8.285], [5.691, 6.246, 3.446], [2.099, 0.794, 4.181], [3.466, 0.126, 0.956], [9.355, 6.023, 4.846], [7.002, 6.539, 7.074], [9.614, 1.336, 4.9], [4.778, 8.966, 5.979]]}}, "run_times": ["melt and quench on the learned potential PET-MAD-S 1.6 (with VASP's single points, to correct its pressure), 6 runs (99 atoms): 7,193 to 10,864 s each on 4 vCPUs (AMD EPYC).", "r²SCAN+rVV10 relaxation in VASP, 6 runs (99 atoms): 450 to 2,067 s each on 16 vCPUs (AMD EPYC, Intel Xeon).", "r²SCAN response to a field in VASP, 4 runs (99 atoms): 736 to 1,380 s each on 16 vCPUs (AMD EPYC, Intel Xeon).", "r²SCAN+rVV10 force constants in VASP, 4 runs (99 atoms): 692 to 1,375 s each on 16 vCPUs (AMD EPYC).", "r²SCAN+rVV10 elastic constants in VASP, 6 runs (99 atoms): 1,104 to 3,248 s each on 16 vCPUs (AMD EPYC, Intel Xeon).", "HSE06 levels in VASP, 4 runs (99 atoms): 232 to 414 s each on 16 vCPUs (AMD EPYC, Intel Xeon).", "r²SCAN optical spectrum in VASP, 4 runs (99 atoms): 473 to 769 s each on 16 vCPUs (AMD EPYC, Intel Xeon)."]}